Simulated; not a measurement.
{"formula": "Pd5AgAl6", "space_group": "P2/m", "property": "electric field gradients and quadrupole couplings", "method": {"name": "r²SCAN", "program": "our DFT code", "known_error": "In our tests on 74 crystals, 83 quadrupole couplings of various elements lay typically 10% from the measured ones, and within 25% four times in five, though small ones can be far off."}, "notes": ["The gradients are for atoms at rest. Vzz is the tensor's principal value of largest size. A coupling is the size of eQVzz/h, for the isotope's tabulated quadrupole moment Q (Stone, IAEA, INDC(NDS)-0833, 2021). A site's number counts its element's sites in the structure's order."], "caution": "Some of these results are doubtful; see the notes after them.", "structure": {"cell": {"a": 4.334, "b": 6.144, "c": 6.866, "beta": 108.15}, "sites": [["Pd", "1a", 0, 0, 0], ["Pd", "2m", 0.3346, 0, 0.6695], ["Pd", "2n", 0.3344, 0.5, 0.6695], ["Ag", "1b", 0, 0.5, 0], ["Al", "2j", 0.5, 0.2418, 0], ["Al", "4o", 0.1708, 0.2465, 0.341]], "relaxed_in": "r²SCAN", "starting_structure": "a calculated one from the Alexandria database"}, "values": {"sites": {"Pd1": {"Vzz_1e21_V_per_m2": 1.49, "asymmetry": 0.19, "isotope": "105Pd", "quadrupole_coupling_size_MHz": 23.8, "highest_NQR_line_MHz": 7.08}, "Pd2": {"Vzz_1e21_V_per_m2": null}, "Pd3": {"Vzz_1e21_V_per_m2": null}, "Ag": {"Vzz_1e21_V_per_m2": null}, "Al1": {"Vzz_1e21_V_per_m2": -0.41, "asymmetry": 0.69, "Vzz_axis": "at 35° to its shortest bond (to Pd)", "isotope": "27Al", "quadrupole_coupling_size_MHz": 1.47, "highest_NQR_line_MHz": 0.408}, "Al2": {"Vzz_1e21_V_per_m2": 0.42, "asymmetry": 0.16, "Vzz_axis": "along its bonds to Ag and Pd", "isotope": "27Al", "quadrupole_coupling_size_MHz": 1.49, "highest_NQR_line_MHz": 0.446}}}, "ground_state": {"method": "r²SCAN", "program": "our DFT code", "energy_above_hull_meV_per_atom": 49, "magnetic_order": "none"}, "notes_on_the_results": {"notes": ["In 10²¹ V/m², Vzz comes out as +0.15 (asymmetry 0.47) at Pd2, −0.53 (asymmetry 0.41) at Pd3 and −0.22 (asymmetry 0.58) at Ag. That isn't given as a value, since it changes much with the k-points.", "At Al1, a coarser mesh of k-points changes the gradient by 5%.", "At Al2, a coarser mesh of k-points changes the gradient by 6%.", "By Löwdin's projections, Al1's p orbital along the axis of Vzz holds 0.79 electrons, and the two across it 0.79 each on average; Al2's p orbital along the axis of Vzz holds 0.77 electrons, and the two across it 0.77 each on average. These counts move charge from anions to cations, so they compare only between sites with like neighbours, and to about 0.03 electron. In our tests an imbalance of under 0.2 electron followed the gradient poorly.", "The gradient at Pd1 is what is left of large parts that cancel. In our repeats of gradients over 0.3 × 10²¹ V/m² that passed our other checks, our DFT code's and VASP's sizes differed by over a quarter at 3 of 36 sites of Pd and 12 of 55 of Pt.", "At Pd1, a coarser mesh of k-points may change the gradient by up to a quarter, or by 0.04 × 10²¹ V/m² where it is small.", "The remaining notes are on the crystal's structure and ground state.", "The crystal's structure is within 0.1 Å of space group Cmmm."]}, "run_times": {"this_property": ["Our DFT code, r²SCAN single point with electric field gradients, 2 runs (12 atoms): 14 s (480 k-points) and 16 s (1,050 k-points) on 16 vCPUs (AMD EPYC).", "Our DFT code, r²SCAN single point (12 atoms, 480 k-points): 18 s on 16 vCPUs (AMD EPYC).", "Together these used 13 vCPU-minutes."]}}